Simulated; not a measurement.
{"formula": "Mn3AsO8", "space_group": "P6_3mc", "property": "magnetic ground state among collinear orders", "method": {"name": "r²SCAN+U (U = 1.7 eV on Mn)", "program": "dft", "known_error": "On oxides and halides with a U in our tests, it told rightly whether a magnet has a net moment or is an antiferromagnet in 158 of 184, missed measured ordered moments by 0.3 μB on average, and gave an order to 10 of 11 that really have none. Its competing phases and elements may have used any of our builds. Put on one zero, their energies agreed within 0.13 meV per atom in nine of ten, but about one magnetic run in fifty ended in another state."}, "notes": ["The moments are spins alone, and a site's is that within a sphere whose radius is about 0.4 of its atom's shortest bond.", "A label such as O2 counts that element's sites, in the structure's order.", "The polarisation is averaged over about 0.1 eV."], "caution": "Some of these results are doubtful; see the notes after them.", "values": {"magnetic_order": "ferromagnetic", "kind_of_order_is_decided_in_this_method": true, "net_moment_μB_per_formula_unit": 10.0, "magnetisation_T": 0.94, "site_moments_μB": {"Mn": 2.96, "O2": -0.07, "O4": -0.08}, "spin_polarisation_at_fermi_level_percent": 100, "whole_band_gap_of_the_insulating_spin_eV": 3.68, "list_of_orders": [{"order": "parallel spins", "energy_meV_per_magnetic_atom": 0}, {"order": "spins opposed in none of the Mn–Mn pairs at 2.85 Å, none at 2.91 Å and half at 4.64 Å", "energy_meV_per_magnetic_atom": 16.9}, {"order": "spins opposed in 2/3 of the Mn–Mn pairs at 2.85 Å, 2/3 at 2.91 Å and 1/3 at 4.64 Å", "energy_meV_per_magnetic_atom": 34}, {"order": "spins opposed in none of the Mn–Mn pairs at 2.85 Å, 2/3 at 2.91 Å and 1/3 at 4.64 Å", "energy_meV_per_magnetic_atom": 35}]}, "structure": {"cell": {"a": 5.759, "c": 8.651}, "sites": [["Mn", "6c", 0.1684, 0.8316, 0], ["As", "2b", "1/3", "2/3", 0.2794], ["O", "2a", 0, 0, 0.0987], ["O", "2b", "1/3", "2/3", 0.894], ["O", "6c", 0.1765, 0.8235, 0.3873], ["O", "6c", 0.4769, 0.5231, 0.1394]], "relaxed_in": "r²SCAN+U (U = 1.7 eV on Mn)", "starting_structure": "a calculated one from the Alexandria database"}, "ground_state": {"method": "r²SCAN+U", "program": "dft", "energy_above_hull_meV_per_atom": 98}, "notes_on_the_results": {"notes": ["By their coarse meshes of k-points, the list's energies can be several meV off.", "This is the lowest state found from ten collinear starts. The list's distances and energies, per Mn, are from rougher runs with fewer k-points, on the structure relaxed from parallel spins. With the two compared states relaxed and with the full k-points, the best other state lies 16.3 meV per Mn higher. The list leaves out further states, from +36 up.", "The electrons with a U may settle in several states, and this is the lowest that a search found in this cell.", "The ground state's Fermi level lies about 0.5 eV above a gap of about 1.3 eV, with 2 electrons between them for every 24 atoms. It is a half-metal, with its gap in the minority spin.", "The crystal comes out as a metal with its U, which suits insulators: a U favours moments, and an order of charges or orbitals that would open a gap can be missed."]}}